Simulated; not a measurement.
{"formula": "Gd4Zr3O12", "space_group": "P-1", "property": "core-level shift in X-ray photoemission", "of": {"line": "Zr 3d", "reference": "zirconium, in space group 194"}, "method": {"name": "r²SCAN without spin–orbit coupling, with a core electron taken out of one atom in a supercell of 152 atoms, and the valence electrons relaxed (ΔSCF). Our own script subtracts the reference crystal's result", "program": "VASP 6.6.1, with our DFT code and pydefect 0.10.1 for a charged supercell's images", "known_error": "Our only tests on magnets were ten lines of Fe, Co, Ni, NiO, Co₃Sn₂S₂, CuBi₂O₄ and VN (to which r²SCAN gives moments), of which divalent Cu's lay 1.5 eV below the measured one, and the others from 0.7 below to 0.4 above, while in ionic oxides without moments most lines were about 1 eV too high."}, "notes": ["The hole leaves the supercell charged. The screening part includes a correction of +0.33 eV for its periodic images, with the electrons' permittivity of 4.7 to 4.9 that our DFT code gives in PBEsol.", "Counted from the valence band's top, as the known error's measurements of such crystals are too, a shift tells as much of that top as of the atom's charge. Counted from the Fermi level, as most spectra are, the line would lie higher by up to that top's real distance from the conduction band. The top is r²SCAN's, whose error differs between kinds of state, so a small shift between two crystals with unlike tops may be the functional's.", "The f states of Gd are treated as ordinary bands, without spin–orbit coupling or a correction for their correlation. If they lie at the valence band's top, the energy, which is counted from there, is less sure than usual.", "The sites of Zr are numbered as the structure lists them, and a value without a site is the mean over its atoms.", "A positive shift is a higher binding energy than the reference's. The initial-state part is from the level's depth in the ground state, and the screening part is positive where the hole is screened less well than in the reference. Satellites, vibrations and surfaces are left out.", "The level's depth is from the crystal's own cell, and the screening part from two runs of the supercell with the same settings, with the hole and without. There the hole's atom is a species of its own, and the others may have softer PAW files.", "The reference was calculated at its measured structure.", "The remaining notes are on the crystal's structure and ground state.", "The gap in r²SCAN is typically 20 to 30% too narrow, by our tests.", "r²SCAN can choose the wrong magnetic order, or give one to a crystal that really has none."], "caution": "The crystal's structure or ground state is in some doubt; see the notes after the results.", "structure": {"cell": {"a": 6.37, "b": 6.435, "c": 6.637, "alpha": 99.89, "beta": 98.14, "gamma": 99.84}, "sites": [["Gd", "2i", 0.3005, 0.1345, 0.6091], ["Gd", "2i", 0.3849, 0.6997, 0.8665], ["Zr", "1a", 0, 0, 0], ["Zr", "2i", 0.1525, 0.601, 0.3321], ["O", "2i", 0.0153, 0.6805, 0.8766], ["O", "2i", 0.0785, 0.9069, 0.2991], ["O", "2i", 0.1688, 0.4316, 0.5743], ["O", "2i", 0.312, 0.0637, 0.9406], ["O", "2i", 0.4077, 0.8094, 0.5629], ["O", "2i", 0.4126, 0.5841, 0.1814]], "relaxed_in": "r²SCAN", "starting_structure": "a guess, made by putting other elements into another crystal's structure, and relaxing or resizing it with learned potentials"}, "values": {"binding_energy_from_the_valence_band_top_eV": 179.37, "binding_energy_shift_eV": 0.57, "initial_state_part_eV": -1.53, "screening_part_eV": 2.1, "binding_energy_from_the_valence_band_top_by_site_eV": {"Zr1": 179.31, "Zr2": 179.41}, "binding_energy_shift_by_site_eV": {"Zr1": 0.51, "Zr2": 0.6}, "initial_state_part_by_site_eV": {"Zr1": -1.63, "Zr2": -1.48}, "screening_part_by_site_eV": {"Zr1": 2.13, "Zr2": 2.09}, "counted_from": "the valence band's top", "reference_counted_from": "the Fermi level"}, "ground_state": {"method": "r²SCAN", "program": "our DFT code", "energy_above_hull_meV_per_atom": 0, "magnetic_order": "antiferromagnetic", "kind_of_order_is_decided_in_this_method": false}, "notes_on_the_results": {"notes": ["The spins were started in the crystal's antiferromagnetic order. The reference, zirconium, is calculated with no moments allowed, so any shift includes what the moments themselves do.", "The remaining notes are on the crystal's structure and ground state.", "Learned potentials relaxed some other structures of this formula and put them higher, and DFT didn't calculate them, so one may still be lower.", "The magnetic order is undecided, since the lowest states are too close to rank with confidence."]}, "run_times": {"this_property": ["Our DFT code, PBEsol DFPT permittivity and Born charges with their ground state (38 atoms, 24 k-points, further k-points of its own for the field's response, spin-polarised): 2.9 min on 16 vCPUs (AMD EPYC).", "pydefect, image-charge correction: 2 s on 4 vCPUs (AMD EPYC).", "Its runs, timed or not, include those on its reference."]}}